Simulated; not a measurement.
{"formula": "Tl6SeI4", "space_group": "P4/mnc", "property": "band gap under pressure", "method": {"name": "r²SCAN+rVV10, from cells of slightly less and more volume with the shape and atoms relaxed, at 0 K", "program": "dft", "known_error": "In our tests of r²SCAN on nine mostly stiff crystals without moments, the gap's dE/d ln V was on average 1.0 eV from the measured one and its dE/dP 7 meV per GPa, though a soft crystal's error per GPa can be many times that."}, "notes": ["The slopes leave out spin–orbit coupling, which can change them.", "The remaining notes are on the crystal's structure and ground state.", "Without spin–orbit coupling, the gap in r²SCAN+rVV10 of a halide of Tl or Pb is typically about 10% too narrow.", "With spin–orbit coupling a gap in r²SCAN+rVV10 is usually too narrow, so it needn't be nearer the real one than the gap without."], "caution": "The crystal's structure or ground state is in some doubt; see the notes after the results.", "values": {"gap_slope_with_pressure_meV_per_GPa": -180, "gap_slope_with_log_volume_eV": 2.92, "least_direct_gap_slope_with_log_volume_eV": 2.92, "hydrostatic_bulk_modulus_GPa": 16.2}, "structure": {"cell": {"a": 9.126, "c": 9.696}, "sites": [["Tl", "4e", 0, 0, 0.3064], ["Tl", "8h", 0.1106, 0.3181, 0], ["Se", "2a", 0, 0, 0], ["I", "8g", 0.1632, 0.6632, 0.25]], "relaxed_in": "r²SCAN+rVV10", "starting_structure": "a measured one from the Crystallography Open Database"}, "ground_state": {"method": "r²SCAN+rVV10", "program": "dft", "energy_above_hull_meV_per_atom": 0, "band_gap_eV": 1.67, "band_gap_with_spin_orbit_eV": 1.43, "magnetic_order": "none"}, "notes_on_the_results": {"notes": ["With 2% less and more volume (steps of 0.02 in ln V), and the shape and atoms relaxed, the pressure changes by +0.34 and −0.31 GPa, which is a bulk modulus of 16.2 GPa. Each 1% of volume changes a by 0.36% and c by 0.28%.", "The r²SCAN+rVV10 gap changes by −59 meV when squeezed and by +58 meV when stretched, so dE/d ln V is 2.92 eV and dE/dP is −179.8 meV per GPa.", "The gap stays direct, so the least direct gap has nearly the same slope.", "The remaining notes are on the crystal's structure and ground state.", "The ground state's band edges weren't searched for again with spin–orbit coupling, so its gap with that may be too wide."]}, "run_times": {"this_property": ["r²SCAN+rVV10 relaxation in a fixed cell, 5 runs (22 atoms, 54 k-points): from 16 s (1 step) to 31 s (4 steps) on 16 vCPUs (AMD EPYC), summing to 1.9 min.", "r²SCAN+rVV10 single point with band energies, 3 runs (22 atoms, 3×3×3 k-mesh): from 13 s (bands at 21 k-points) to 16 s (bands at 25 k-points) on 16 vCPUs (AMD EPYC), summing to 45 s.", "Together these used 42 vCPU-minutes."]}}